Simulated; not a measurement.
{"material": "amorphous SiO₂/largely crystalline HfO₂ with an oxide layer of 75% W and 25% Y", "family": "dipole layers between amorphous silica and largely crystalline hafnia", "design": {"dopant": "Y", "codopant": "W", "share": 75}, "added_cations_1e14_per_cm2": {"W": 5.44, "Y": 1.81}, "method": "Learned potentials made this structure. NEP89 quenched the two films, and PET-MAD relaxed them, and then, with every mass set to 25 u, melted the middle of the stack at 5000 K, held it at 3200 K for 4.5 ps, cooled it to 1400 K in 9 ps and then to 100 K, and relaxed it. r²SCAN at 500 eV (PAW, Γ point, dipole correction) then relaxed it for up to 12 steps, towards 0.12 eV/Å. Atoms tagged 0 stayed where the potentials put them, and those tagged 2 moved as one body. The undoped stacks' and crystalline oxides' values were calculated beforehand in the DFT code, with the same PAW files. A threshold shift is the vacuum step of a blank, which is the same stack with a layer of HfO₂, less this stack's.", "check_against_measurements": "This method missed its check: for six elements, differences between mean shifts were 0.32 V off, where 0.25 was allowed and predicting no change gives 0.44. That supports a large change's direction, and not its size. The other quantities are unchecked. No measured shift was compared for W. Measured with Y alone, in other stacks: −0.14 V for 0.1 nm of its oxide, and −0.22 V for 0.7 nm (Zheng et al., IEEE Transactions on Electron Devices, 2022).", "limits": "There is no silicon channel, gate metal or fixed charge, and the layer was put at the interface by hand. The potentials have no explicit long-range electrostatics. PET-MAD's energies favour large dipoles more than r²SCAN's do, so it probably exaggerates differences between layers. The slab's free faces can set its gap. The melt's height is fixed by an assumed volume for each oxide, which the added thickness mostly repeats.", "note": "This is one small glass. Its step scatters from glass to glass by 0.6 to 1.2 V, depending on the layer, so only the mean of many is a prediction. A state's shares are as the DFT code divides it among the atoms, and another division would give other shares.", "zero_of_the_shifts": "The blank only adds HfO₂ to HfO₂, which should shift nothing, yet its vacuum step lies 0.26 ± 0.05 V from that of the stack with no layer, for an unknown cause. So the zero of these shifts is unsure by about that much, and those from the blank were mostly more negative than the measured ones. This layer's mean shift is negative from the blank and positive from the stack with no layer, so the calculation doesn't show which way it moves a threshold.", "threshold_shift_of_all_cells_V": {"mean": -0.235, "standard_error": 0.076, "cells": 127, "mean_from_the_stack_with_no_layer": 0.027}, "r2SCAN": {"vacuum_step_hafnia_less_silica_eV": -1.014, "slab_gap_eV": 2.877, "highest_filled_state_shares": {"Si": 0.0, "O": 0.95, "Hf": 0.04, "Y": 0.0, "W": 0.0}, "lowest_empty_state_shares": {"Si": 0.02, "O": 0.39, "Hf": 0.01, "Y": 0.0, "W": 0.58}, "threshold_shift_V": 0.393, "largest_force_left_eV_per_angstrom": 0.694, "dopants": {"W": {"effective_coordination_number": 4.49, "oxygen_bond_angstrom": 1.824, "share_of_its_oxygens_on_Si": 0.42, "share_of_its_oxygens_on_Hf": 0.27}, "Y": {"effective_coordination_number": 4.79, "oxygen_bond_angstrom": 2.194, "share_of_its_oxygens_on_Si": 0.4, "share_of_its_oxygens_on_Hf": 0.5}}, "Si_O_Si_bridges": 40, "oxygens_on_one_Si": 16, "O_O_bonds": 0}, "structure_from_the_learned_potentials": {"cell_angstrom": [10.5, 10.5, 31.0], "elements": "Si O O Si Si O O O O Si O O O Si O Si O Si O O O O Si O Si Si Si Si O O Si O O O Si Si Si Si O O O O Si O O O Si O O O O O O O O Si O O O O O O O O O Si O Si O Si O Si O O O Hf O O Hf O Hf Hf Hf O O Hf Hf O Hf O O O Hf O Hf O O O O O Hf Hf O O Hf O Hf O O O O O O Hf Hf O O Hf O O O O O Hf O Hf O O O Hf O Hf O O O Hf Hf O O Hf O O O O O O O O Y O O O W Y O O W W W O O O W O W O O O O O O O O", "tags": "01111010111010101101110001110011001101001000010100111111110111100010000121221121212121122221121111212221221111211112212212112222221221121211212111111111111111111111111111111", "positions_angstrom": [[6.169, 8.598, 8.778], [1.488, 4.572, 15.132], [9.449, 2.951, 10.239], [1.247, 7.86, 10.035], [5.739, 3.452, 12.312], [3.147, 6.063, 7.019], [1.64, 4.529, 11.68], [7.966, 6.501, 6.276], [5.311, 7.905, 10.011], [9.066, 10.231, 11.349], [9.52, 4.526, 18.128], [3.481, 0.656, 8.439], [7.018, 3.728, 11.325], [1.668, 5.991, 7.709], [7.708, 0.242, 12.112], [1.436, 3.488, 6.41], [2.152, 9.078, 10.57], [1.118, 0.925, 12.94], [7.749, 8.847, 8.97], [1.681, 10.055, 17.875], [5.655, 0.971, 10.413], [9.443, 5.03, 11.624], [9.06, 3.06, 6.756], [9.16, 4.525, 7.4], [2.323, 1.757, 8.627], [8.671, 3.575, 11.562], [5.311, 5.8, 13.798], [0.418, 5.589, 11.993], [2.502, 4.258, 5.397], [5.231, 5.897, 5.619], [9.115, 8.168, 9.447], [6.22, 6.815, 14.62], [0.892, 1.212, 9.148], [1.892, 6.64, 9.189], [5.125, 7.724, 11.612], [7.019, 7.42, 15.888], [6.396, 6.218, 6.763], [2.862, 9.355, 11.996], [6.425, 4.864, 7.7], [9.197, 1.808, 7.789], [5.399, 6.259, 12.228], [5.918, 7.503, 7.619], [6.14, 3.351, 7.123], [2.119, 2.193, 7.074], [5.834, 2.175, 8.193], [2.787, 2.909, 9.704], [3.899, 4.96, 6.046], [6.141, 8.865, 12.136], [10.445, 3.09, 5.815], [4.702, 3.563, 6.374], [10.464, 2.176, 17.293], [2.005, 1.919, 11.968], [8.855, 2.801, 12.94], [5.907, 4.308, 13.69], [8.555, 6.938, 15.588], [2.642, 3.256, 11.308], [4.2, 3.601, 11.744], [9.077, 0.446, 9.912], [7.493, 2.953, 6.241], [4.757, 1.101, 16.263], [9.013, 8.613, 11.064], [0.142, 8.647, 9.144], [5.808, 1.938, 12.917], [9.209, 6.753, 8.607], [0.376, 6.528, 6.789], [5.028, 0.92, 8.857], [10.292, 0.299, 12.206], [9.854, 1.72, 9.272], [5.696, 10.062, 8.357], [9.309, 6.097, 7.159], [1.32, 4.409, 7.77], [0.309, 3.567, 18.076], [7.392, 10.144, 23.785], [9.458, 4.286, 15.52], [2.138, 2.408, 25.551], [5.642, 3.779, 24.076], [4.032, 10.437, 11.787], [0.313, 0.763, 19.728], [3.894, 6.363, 25.178], [2.266, 8.85, 21.896], [2.142, 3.778, 24.078], [5.786, 10.423, 19.75], [9.141, 9.03, 24.078], [3.194, 6.365, 17.09], [5.644, 5.218, 25.602], [7.436, 2.096, 21.492], [0.406, 2.108, 21.459], [7.39, 7.618, 23.594], [0.394, 6.365, 25.178], [0.389, 7.617, 23.594], [9.142, 7.659, 25.551], [5.552, 8.813, 21.909], [4.508, 7.648, 17.987], [5.643, 10.468, 25.601], [5.728, 4.739, 20.246], [5.678, 1.042, 21.535], [9.22, 3.538, 21.861], [7.63, 0.798, 19.908], [2.139, 7.658, 25.553], [9.235, 0.898, 21.799], [2.141, 9.029, 24.08], [7.393, 6.364, 25.177], [3.886, 7.617, 23.595], [5.442, 9.568, 17.854], [0.392, 1.115, 25.176], [0.392, 10.142, 23.788], [3.976, 7.492, 21.393], [0.679, 7.016, 11.292], [10.078, 0.046, 15.881], [0.031, 5.898, 20.534], [0.388, 2.366, 23.592], [5.572, 6.234, 21.722], [0.448, 3.325, 19.728], [0.61, 7.478, 21.532], [7.168, 7.558, 21.497], [9.142, 10.468, 25.602], [3.885, 2.366, 23.592], [9.036, 4.667, 20.062], [0.393, 4.894, 23.788], [2.142, 10.467, 25.602], [4.015, 3.577, 20.04], [5.639, 2.409, 25.547], [2.342, 6.351, 21.531], [2.132, 10.079, 20.119], [2.144, 5.216, 25.603], [3.892, 1.115, 25.176], [9.139, 2.409, 25.547], [3.892, 4.893, 23.788], [5.639, 7.659, 25.55], [9.142, 3.78, 24.076], [7.597, 6.027, 20.238], [7.392, 1.116, 25.174], [3.891, 10.142, 23.788], [5.683, 3.532, 21.961], [0.565, 6.573, 16.496], [5.641, 9.03, 24.077], [3.89, 2.126, 21.441], [7.387, 2.369, 23.591], [3.726, 8.663, 19.67], [9.119, 9.93, 20.314], [9.143, 5.218, 25.602], [9.106, 8.462, 21.887], [7.393, 4.895, 23.786], [5.791, 1.649, 18.507], [7.262, 8.869, 20.005], [7.365, 3.462, 20.026], [9.248, 9.797, 18.233], [4.022, 8.681, 15.995], [2.226, 4.804, 20.054], [3.878, 5.647, 14.577], [5.396, 10.275, 14.067], [7.175, 2.491, 16.187], [0.077, 0.258, 17.543], [9.312, 2.166, 14.916], [0.757, 1.722, 14.245], [5.878, 4.258, 18.036], [5.704, 2.731, 17.13], [2.932, 4.912, 16.047], [5.27, 9.921, 15.864], [6.965, 9.06, 15.768], [3.813, 0.721, 19.894], [2.073, 3.489, 21.896], [10.077, 5.914, 15.268], [0.24, 6.13, 13.556], [5.835, 0.251, 12.163], [1.958, 10.012, 13.143], [0.446, 8.764, 20.071], [2.071, 0.974, 21.635], [4.051, 3.513, 16.27], [3.645, 7.968, 12.274], [1.764, 4.218, 17.738], [6.256, 7.002, 17.242], [4.354, 6.251, 19.537]]}, "structure_after_r2SCAN": {"cell_angstrom": [10.5, 10.5, 31.0], "elements": "Si O O Si Si O O O O Si O O O Si O Si O Si O O O O Si O Si Si Si Si O O Si O O O Si Si Si Si O O O O Si O O O Si O O O O O O O O Si O O O O O O O O O Si O Si O Si O Si O O O Hf O O Hf O Hf Hf Hf O O Hf Hf O Hf O O O Hf O Hf O O O O O Hf Hf O O Hf O Hf O O O O O O Hf Hf O O Hf O O O O O Hf O Hf O O O Hf O Hf O O O Hf Hf O O Hf O O O O O O O O Y O O O W Y O O W W W O O O W O W O O O O O O O O", "tags": "01111010111010101101110001110011001101001000010100111111110111100010000121221121212121122221121111212221221111211112212212112222221221121211212111111111111111111111111111111", "positions_angstrom": [[6.169, 8.598, 8.778], [2.104, 4.566, 15.178], [9.539, 3.021, 10.17], [1.305, 7.914, 9.997], [5.878, 3.505, 12.227], [3.147, 6.063, 7.019], [1.772, 4.552, 11.571], [7.966, 6.501, 6.276], [5.343, 7.89, 10.006], [9.105, 10.245, 11.325], [10.41, 4.091, 18.095], [3.481, 0.656, 8.439], [7.136, 3.803, 11.201], [1.668, 5.991, 7.709], [7.784, 0.262, 12.127], [1.436, 3.488, 6.41], [2.292, 9.097, 10.474], [1.194, 0.881, 12.889], [7.749, 8.847, 8.97], [2.871, 9.845, 18.01], [5.643, 0.94, 10.42], [9.6, 5.132, 11.582], [9.06, 3.06, 6.756], [9.16, 4.525, 7.4], [2.323, 1.757, 8.627], [8.784, 3.7, 11.459], [5.803, 5.848, 13.796], [0.606, 5.639, 11.933], [2.502, 4.258, 5.397], [5.231, 5.897, 5.619], [9.134, 8.182, 9.431], [6.969, 6.721, 14.441], [0.892, 1.212, 9.148], [1.892, 6.64, 9.189], [5.211, 7.73, 11.608], [7.682, 7.448, 15.7], [6.396, 6.218, 6.763], [2.937, 9.322, 11.948], [6.425, 4.864, 7.7], [9.197, 1.808, 7.789], [5.616, 6.317, 12.248], [5.918, 7.503, 7.619], [6.14, 3.351, 7.123], [2.119, 2.193, 7.074], [5.834, 2.175, 8.193], [2.849, 2.882, 9.697], [3.899, 4.96, 6.046], [6.206, 8.888, 12.114], [10.445, 3.09, 5.815], [4.702, 3.563, 6.374], [11.571, 1.814, 17.263], [2.117, 1.954, 12.023], [8.988, 2.936, 12.838], [6.211, 4.316, 13.598], [9.277, 7.119, 15.519], [2.762, 3.261, 11.293], [4.319, 3.653, 11.703], [9.044, 0.472, 9.894], [7.493, 2.953, 6.241], [5.212, 1.016, 16.472], [9.058, 8.626, 11.043], [0.164, 8.673, 9.124], [5.921, 2.006, 12.837], [9.209, 6.753, 8.607], [0.376, 6.528, 6.789], [5.028, 0.92, 8.857], [10.373, 0.356, 12.081], [9.854, 1.72, 9.272], [5.696, 10.062, 8.357], [9.309, 6.097, 7.159], [1.32, 4.409, 7.77], [1.249, 3.212, 18.084], [8.425, 9.962, 23.762], [9.959, 4.432, 15.601], [3.171, 2.227, 25.527], [6.675, 3.598, 24.052], [4.098, 10.438, 11.94], [1.389, 0.536, 19.88], [4.927, 6.182, 25.155], [3.263, 8.647, 21.907], [3.175, 3.597, 24.054], [6.82, 10.273, 19.717], [10.174, 8.849, 24.054], [3.878, 6.241, 17.312], [6.678, 5.037, 25.578], [8.479, 1.914, 21.455], [1.449, 1.889, 21.475], [8.424, 7.437, 23.57], [1.427, 6.184, 25.155], [1.422, 7.436, 23.57], [10.175, 7.478, 25.528], [6.587, 8.635, 21.877], [5.325, 7.505, 18.011], [6.677, 10.287, 25.577], [6.733, 4.574, 20.246], [6.733, 0.864, 21.487], [10.225, 3.358, 21.825], [8.671, 0.643, 19.826], [3.172, 7.477, 25.53], [10.218, 0.705, 21.784], [3.174, 8.848, 24.056], [8.427, 6.183, 25.154], [4.92, 7.436, 23.571], [6.258, 9.451, 17.802], [1.425, 0.934, 25.152], [1.425, 9.961, 23.764], [5.007, 7.297, 21.402], [0.788, 7.112, 11.3], [11.746, -0.639, 15.802], [1.039, 5.69, 20.479], [1.421, 2.185, 23.568], [6.612, 6.053, 21.722], [1.45, 3.077, 19.727], [1.62, 7.28, 21.495], [8.201, 7.4, 21.452], [10.175, 10.287, 25.578], [4.918, 2.185, 23.569], [10.037, 4.457, 20.03], [1.427, 4.713, 23.765], [3.176, 10.286, 25.578], [5.018, 3.408, 20.001], [6.672, 2.228, 25.523], [3.359, 6.165, 21.474], [3.167, 9.909, 20.188], [3.178, 5.035, 25.579], [4.925, 0.934, 25.153], [10.172, 2.228, 25.524], [4.925, 4.712, 23.764], [6.673, 7.478, 25.526], [10.175, 3.599, 24.052], [8.629, 5.846, 20.22], [8.426, 0.935, 25.151], [4.924, 9.961, 23.764], [6.682, 3.352, 21.94], [1.27, 6.586, 16.53], [6.674, 8.849, 24.054], [4.92, 1.963, 21.43], [8.42, 2.188, 23.567], [4.729, 8.496, 19.722], [10.166, 9.774, 20.242], [10.176, 5.037, 25.578], [10.13, 8.291, 21.837], [8.426, 4.714, 23.762], [6.76, 1.499, 18.44], [8.268, 8.704, 19.937], [8.336, 3.292, 19.99], [10.355, 9.647, 18.133], [4.625, 8.572, 16.061], [3.189, 4.611, 20.028], [4.485, 5.81, 14.751], [5.698, 10.358, 14.127], [7.618, 2.36, 15.969], [1.289, -0.079, 17.41], [9.515, 2.471, 14.773], [0.796, 1.568, 14.255], [6.685, 4.114, 17.999], [6.327, 2.602, 17.147], [3.554, 4.9, 16.128], [5.789, 9.873, 15.931], [7.488, 9.068, 15.542], [4.843, 0.558, 19.912], [3.094, 3.318, 21.862], [10.729, 5.989, 15.304], [0.704, 6.066, 13.526], [5.911, 0.27, 12.21], [1.952, 9.928, 13.043], [1.477, 8.548, 20.033], [3.146, 0.805, 21.714], [4.746, 3.541, 16.226], [3.713, 7.932, 12.229], [2.622, 4.024, 17.733], [6.996, 6.928, 17.056], [5.41, 6.114, 19.527]]}, "run_times": ["melt and quench of 2 cells with the learned potential PET-MAD, 64 runs (173 atoms): 2,105 to 6,368 s each on 4 vCPUs (AMD EPYC, Intel Xeon).", "r²SCAN relaxation, 128 runs (173 atoms): 142 to 796 s each on 16 vCPUs (AMD EPYC, Intel Xeon).", "HSE06 single point, 4 runs (173 atoms): 520 to 941 s each on 16 vCPUs (AMD EPYC, Intel Xeon)."]}